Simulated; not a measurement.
{"formula": "Fe3Rh2", "space_group": "I4/mmm", "property": "Bader charges", "method": {"name": "r²SCAN, with Bader's analysis of the density", "program": "our DFT code", "known_error": "In our tests on over 100 crystals, our DFT code's and VASP's mean charges of an element differed by 0.01 e in the median, and by about 0.3 e at most, in perchlorates, where our DFT code's match a calculation with all the electrons."}, "notes": ["Sites are numbered by element in the order of the structure's list, and are given only where an element's atoms differ by 0.05 e or more.", "A Bader charge is not an oxidation state: in a salt it's usually smaller, and in an alloy it also counts how the atoms share the space.", "Our own script averages the atoms' charges, and gives any maximum of the density on a bond between two like atoms of a non-metal or metalloid to those atoms.", "Electrons between the atoms, as in an electride, count as an atom's unless the density has a maximum there.", "The remaining notes are on the crystal's structure and ground state.", "r²SCAN puts the magnetic metals Cr, Fe and Co too low in energy beside many of their compounds, so one that has been made can seem unstable, most of all where that element is among its competing phases.", "r²SCAN can give a metal moments that are too large, or that the real one lacks, and can choose the wrong order."], "caution": "The crystal's structure or ground state is in some doubt; see the notes after the results.", "values": {"mean_charges_e": {"Fe": 0.45, "Rh": -0.68}, "charges_of_unlike_sites_e": {"Fe1": 0.68, "Fe2": 0.34}, "mean_basin_volumes_Å3": {"Fe": 10.9, "Rh": 16.4}}, "structure": {"cell": {"a": 2.951, "c": 15.022}, "sites": [["Fe", "2a", 0, 0, 0], ["Fe", "4e", 0, 0, 0.2033], ["Rh", "4e", 0, 0, 0.3993]], "relaxed_in": "r²SCAN", "starting_structure": "a calculated one from the Alexandria database"}, "ground_state": {"method": "r²SCAN", "program": "our DFT code", "energy_above_hull_meV_per_atom": 12, "magnetic_order": "ferromagnetic"}, "notes_on_the_results": {"notes": ["The remaining notes are on the crystal's structure and ground state.", "The ground state leaves out spin–orbit coupling, which is strong on Rh, and can change or remove the moments, and with them the order and any gap."]}, "run_times": {"this_property": ["Our DFT code, r²SCAN single point with Bader charges (5 atoms, 1,600 k-points, spin-polarised): 56 s on 4 vCPUs (AMD EPYC)."]}}